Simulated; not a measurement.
{"formula": "IrSbP", "space_group": "P2_1/c", "property": "surface energy and band edges", "of": {"face": "(0 1 0)", "termination": "P, with Sb at 0.08 Å beneath it as cut"}, "method": {"name": "r²SCAN on a slab, with HSE06 for the band edges that are marked so", "program": "dft", "known_error": "In our tests on ten faces, ionisation energies were on average 0.4 eV off in HSE06 and 0.8 in r²SCAN, and up to 1.1 and 1.7 too low (MgO), and seven faces' affinities 0.3 and 0.4 eV off on average, and up to 0.9 and 1.2; the surface energy is untested."}, "notes": ["The band edges are the crystal's own, and leave out the face's states in the gap.", "The cut breaks 5.5 Ir–P (2.36 Å) and 5.5 Ir–Sb (2.67 Å) bonds per nm², for the two new faces together.", "The slab is bare and stoichiometric. A learned potential (PET-OMat) chose its cut and starting positions, from which r²SCAN relaxed it, with its middle held. A reconstruction may have been missed.", "The values leave out spin–orbit coupling."], "caution": "The crystal's structure or ground state is in some doubt; see the notes after the results.", "structure": {"cell": {"a": 6.246, "b": 6.19, "c": 6.265, "beta": 112.44}, "sites": [["Ir", "4e", 0.2058, 0.0168, 0.2018], ["Sb", "4e", 0.3434, 0.623, 0.1372], ["P", "4e", 0.1487, 0.136, 0.8254]], "relaxed_in": "r²SCAN", "starting_structure": "a calculated one from the Alexandria database", "slab": {"atoms": 36, "thickness_A": 18.6, "surface_cell": {"a": 6.25, "b": 6.26, "gamma": 112.4}}}, "values": {"surface_energy_J_per_m2": 1.4, "ionisation_energy_eV": 5.48, "electron_affinity_eV": 4.39, "ionisation_energy_hse06_eV": 5.64, "electron_affinity_hse06_eV": 4.18, "gap_at_face_eV": 0.32, "filled_surface_states_above_valence_top_eV": 0.43, "empty_surface_states_below_conduction_bottom_eV": 0.34, "tensile_surface_stress_averaged_over_directions_N_per_m": 0.3, "outer_atoms_move_out_from_slab_middle_A": {"P": 0.0}}, "ground_state": {"method": "r²SCAN", "program": "dft", "energy_above_hull_meV_per_atom": 0, "magnetic_order": "none"}, "notes_on_the_results": {"notes": ["The band edges in HSE06 rest on its gap for the crystal, of 1.46 eV. In our tests on eight semiconductors of Ru or Ir, HSE06's gaps were 0.3 eV wider than measured on average, and r²SCAN's were the nearer in six.", "The remaining notes are on the crystal's structure and ground state.", "Without spin–orbit coupling, a narrow gap in r²SCAN of a compound of Sb, Te, Hg or Tl can be too wide as well as too narrow."]}, "run_times": {"this_property": ["The learned potential PET-OMat, first guess at the structure, which DFT may not use (12 atoms): 9 s on 4 vCPUs (Intel Xeon).", "The learned potential PET-OMat, screening and relaxations of candidate slabs, 3 runs (at most 128 atoms): from 40 s (1 face) to 3.0 min (14 faces) on 16 vCPUs (Intel Xeon), summing to 4.3 min.", "r²SCAN relaxation in a fixed cell, 8 runs (cell with vacuum): from 16 s (24 atoms, 9 k-points, 5 steps) to 82 s (36 atoms, 36 k-points, 4 steps) on 16 vCPUs (Intel Xeon), summing to 5.2 min.", "r²SCAN single point, 9 runs: from 13 s (24 atoms, 16 k-points, cell with vacuum) to 2.0 min (36 atoms, 81 k-points, cell with vacuum) on 16 vCPUs (Intel Xeon), summing to 6.9 min.", "r²SCAN single point, 4 runs: from 13 s (12 atoms, 150 k-points) to 37 s (24 atoms, 16 k-points, cell with vacuum) on 4 vCPUs, summing to 89 s.", "r²SCAN single point with band energies, 2 runs (36 atoms, cell with vacuum): 76 s (81 k-points, bands at 16 k-points) and 1.8 min (25 k-points, bands at 20 k-points) on 16 vCPUs (Intel Xeon).", "r²SCAN single point with band energies, 2 runs (12 atoms, bands at 1 k-point): 10 s (36 k-points) and 15 s (72 k-points) on 4 vCPUs (Intel Xeon).", "HSE06 single point with band energies (12 atoms, 72 k-points, bands at 7 k-points): 50 s on 16 vCPUs (Intel Xeon).", "HSE06 single point, 3 runs (24 atoms, cell with vacuum): from 67 s (9 k-points) to 2.8 min (16 k-points) on 16 vCPUs (Intel Xeon), summing to 5.3 min.", "Together these used 7.0 vCPU-hours.", "These runs were for 3 cuts of its faces together."]}}